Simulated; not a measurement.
{"step": "cyclo[CCHCHCHCH]* → cyclo[CCCHCHCH]* + H*", "face": "Mo₃Si(110)", "about": "Part of a network of reactions for the thermal atomic layer deposition of Mo3Si on itself. The slab was cut from the crystal at rev-vdW-DF2's lattice (a = 4.891 Å), and is 6.7 Å thick, with its lowest 44% of atoms held and Si outermost. In rev-vdW-DF2 it had the lowest surface energy of 15 endings of 5 low-index faces that aren't polar, each in its smallest cell, at chemical potentials midway between those of the film's equilibria with its two neighbouring solids. In rev-vdW-DF2's tests of this slab with Cl, CO and an adatom, a finer k-mesh than the energies' moved an energy of adsorption by up to 0.008 eV (0.5%), a wider cell (where the site was the same) by 0.005 eV (0.3%), and more held layers by 0.05 eV (3.1%), where the percentages are of those energies' mean size.", "method": "Plane-wave PAW DFT in our DFT code. rev-vdW-DF2 made the structures and vibrations, from starts that learned potentials proposed, and r²SCAN+rVV10, optB88-vdW and RPBE are single points on those structures. optB88-vdW is close kin to rev-vdW-DF2, so their agreement shows little, and RPBE has no dispersion, so it binds large fragments too weakly. A star marks what is adsorbed. Each fragment is alone in its cell on a clean face, where a film that grows is crowded and rough. Energies are electronic, with no zero-point energy unless they say so. The slab is Mo48Si24, with its lowest 32 atoms held, in a cell of 1.35 nm² by 25 Å, with a dipole correction. Its k-mesh is 2×2 shifted for structures and 3×3 shifted for energies, which are extrapolated from a Gaussian smearing of 0.2 eV. Each energy had a search for lower electronic states. rev-vdW-DF2's also tested for a magnet, and the other methods have spin only where it found one. Wavenumbers are with the slab held still, so by the reduced mass the stretch of a bond to one of its atoms is too low, by up to about half where that atom is much the lighter. Reactants and products are each at their lowest found, and apart, from runs that aren't among those timed here. Atoms count as bonded within 1.22 times the sum of their covalent radii plus 0.1 Å, and hollows of different stacking aren't told apart.", "search": "The learned potential PET-MAD began 18 scans and 40 guesses with the bonds half made, and refined the lowest, which it also tried at 24 other places. Another learned potential climbed from 32 copies of the lowest tops. DFT tried 2 of the lowest paths, and a lower one may exist. Moves between sites and conformers are taken to be faster than the step. One calculator jumped between all these structures, which is the likely cause of any warning on its trajectory's energy.", "known_errors": ["Against 15 barriers of small molecules on Ru, Rh, Ir and NiAl, derived from measurements (three are those of functionals that match molecular beams, one of them RPBE), the mean absolute error was 0.41 eV (46% of the mean size) in rev-vdW-DF2, 0.50 (55%) in r²SCAN+rVV10, 0.35 (39%) in optB88-vdW and 0.16 (18%) in RPBE. On average rev-vdW-DF2 put the 7 from the gas 0.56 eV (77%) too low, the 5 splittings on the surface 0.29 eV (31%) too low and the 3 recombinations 0.28 eV (22%) too high. In rev-vdW-DF2, 29 differences between them of over 0.2 eV (0.87 on average) were 58% off, and 86% had the right sign. So rev-vdW-DF2 missed our pass mark (0.2 eV and 25%, with differences under 50% off and 85% right in sign). RPBE met it. Trends between faces are barely tested. No measured case had a halogen, a precursor or a large ligand, or was on Mo or a silicide.", "A random 162 steps were searched again on PET-MAD alone, about three times as hard and from another seed. In rev-vdW-DF2 its top was over 0.1 eV lower (about 14% of a typical barrier) in 24, and that much higher in 11. Only 10 of the lower ones were converged saddles that lead to the products, and those were at most 0.5 eV lower.", "As a test of the program alone, VASP made r²SCAN+rVV10 single points on the same structures for 1099 steps of smaller fragments without spin. Its barriers differed from our DFT code's by a mean 0.004 eV (0.6% of their mean size), and by at most 0.03."], "outcome": "The top is a saddle that was converged on DFT's forces, with a negative curvature along its mode. DFT relaxations from its two sides gave the structures before and after it. Those could stop at 0.05 eV/Å, so either may be a shelf and no true minimum.", "top_above_the_reactants_eV": {"rev-vdW-DF2": 1.02, "r²SCAN+rVV10": 1.04, "optB88-vdW": 1.08, "RPBE": 0.99, "range": "0.09 eV, 9% of their mean size (0.06 eV without RPBE)"}, "reaction_energy_eV": {"rev-vdW-DF2": 0.49, "r²SCAN+rVV10": 0.45, "optB88-vdW": 0.56, "RPBE": 0.44, "range": "0.12 eV, 25% of their mean size (0.11 eV without RPBE)", "signs": "agree"}, "rates": {"about": "By transition-state theory, at kT/h over the highest in free energy of the top and the two sides, with no tunnelling, diffusion or count of equivalent paths. Where two fragments meet, a constant is per site, and is to be multiplied by both coverages. The adsorbate's atoms vibrate harmonically on a rigid slab, with imaginary modes and those under 50 cm⁻¹ raised to that, which understates the entropy of what is loosely bound.", "°C": [200, 300, 400], "forward": {"rev-vdW-DF2_zero_point_change_to_the_top_eV": -0.15, "rev-vdW-DF2_prefactor_over_the_top_at_300_°C_per_s": "1.2e+13", "log10_rate_constant_per_s": {"rev-vdW-DF2": [3.8, 5.5, 6.7], "r²SCAN+rVV10": [3.6, 5.3, 6.5], "optB88-vdW": [3.1, 4.9, 6.2], "RPBE": [4.1, 5.7, 6.9], "range": [1.0, 0.8, 0.7], "range_without_RPBE": [0.7, 0.6, 0.5]}}, "backward": {"rev-vdW-DF2_zero_point_change_to_the_top_eV": -0.05, "rev-vdW-DF2_prefactor_over_the_top_at_300_°C_per_s": "7.1e+12", "log10_rate_constant_per_s": {"rev-vdW-DF2": [7.7, 8.6, 9.3], "r²SCAN+rVV10": [7.0, 8.1, 8.8], "optB88-vdW": [7.7, 8.6, 9.3], "RPBE": [7.4, 8.4, 9.1], "range": [0.7, 0.5, 0.5], "range_without_RPBE": [0.7, 0.5, 0.5]}}}, "in_rev-vdW-DF2": {"apart": {"cyclo[CCHCHCHCH]*": "C to 1 Mo and 1 Si; C to 1 Mo (×2)", "cyclo[CCCHCHCH]*": "C to 1 Mo and 1 Si (×2)", "H*": "H to 3 Mo"}, "along_the_path": {"before": {"eV_against_the_top_on_the_structures_mesh": -1.0, "parting_C2–H3_Å": 1.09, "bonded": "C to 1 Mo and 1 Si; C to 1 Mo (×2)"}, "top": {"eV_against_the_top_on_the_structures_mesh": 0.0, "parting_C2–H3_Å": 1.6, "bonded": "C to 1 Mo and 1 Si (×2); H to 1 Mo"}, "after": {"eV_against_the_top_on_the_structures_mesh": -0.45, "parting_C2–H3_Å": 2.56, "bonded": "C to 1 Mo and 1 Si (×2); H to 1 Mo and 1 Si"}}, "at_the_top": {"bonds_to_the_slab_Å": {"C1–Si(s)": [1.93], "C1–Mo(s)": [2.25], "C2–Si(s)": [2.1], "C2–Mo(s)": [2.19], "H3–Mo(s)": [1.77]}, "own_bonds_Å": {"C1–C2": 1.5, "C2–C4": 1.44, "C4–H5": 1.09, "C4–C6": 1.41, "C6–H7": 1.09, "C1–C8": 1.43, "C6–C8": 1.4, "C8–H9": 1.09}, "bader_charge_e": -1.5, "bader_charges_e": {"C1": -0.83, "C2": -0.61, "H3": -0.1, "C4": -0.06, "H5": 0.05, "C6": -0.02, "H7": 0.04, "C8": -0.04, "H9": 0.05}, "work_function_eV": {"clean": 4.7, "with_it": 4.39}, "d_band_centre_of_the_bonded_atoms_when_clean_eV": -0.28, "largest_move_of_a_slab_atom_Å": 0.23, "wavenumbers_cm-1": "891i 73 132 200 238 259 334 560 582 631 725 792 816 841 884 971 1049 1078 1102 1185 1270 1383 1403 1706 3105 3112 3131", "structure_Å": "C1 0.00 0.00 1.25; C2 0.79 1.27 1.27; H3 -0.17 2.55 1.18; C4 1.52 1.27 2.50; H5 2.19 2.07 2.83; C6 1.25 0.07 3.19; H7 1.70 -0.22 4.13; C8 0.33 -0.69 2.46; H9 -0.10 -1.64 2.77; Mo(s) 0.87 -0.92 -0.61; Si(s) -1.51 -0.02 0.05; Mo(s) 0.16 2.33 -0.54; Si(s) 2.47 1.29 0.01"}}, "run_times": ["a search for a fragment's poses with the learned potential PET-MAD (81 atoms): 539 s on 16 vCPUs (AMD EPYC).", "a search for a step's saddles with the learned potential PET-MAD (81 atoms): 657 s on 16 vCPUs (AMD EPYC).", "rev-vdW-DF2 search for a saddle and its ends in our DFT code, with the learned potential PET-MAD choosing the steps (81 atoms): 849 s on 16 vCPUs (AMD EPYC).", "rev-vdW-DF2 relaxation of a slab in our DFT code (72 atoms): 31 s on 16 vCPUs (AMD EPYC).", "rev-vdW-DF2 single point on a slab in our DFT code, with a search for lower electronic states, 3 runs (72 to 81 atoms): 15 to 781 s each on 16 vCPUs (AMD EPYC, Intel Xeon).", "r²SCAN+rVV10 single point on a slab in our DFT code, with a search for lower electronic states, 2 runs (72 to 81 atoms): 108 to 355 s each on 16 vCPUs (AMD EPYC).", "optB88-vdW single point on a slab in our DFT code, with a search for lower electronic states, 2 runs (72 to 81 atoms): 43 to 66 s each on 16 vCPUs (AMD EPYC).", "RPBE single point on a slab in our DFT code, with a search for lower electronic states, 2 runs (72 to 81 atoms): 35 to 51 s each on 16 vCPUs (AMD EPYC).", "searches for saddles and their ends with a learned potential, and not DFT (81 atoms): 18 s on one shared H100.", "rev-vdW-DF2 force constants of an adsorbate by finite differences in our DFT code, 2 runs (81 atoms): 402 to 1,044 s each on 16 vCPUs (AMD EPYC, Intel Xeon)."]}